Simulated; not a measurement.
{"formula": "Nb3Sb2Te5", "space_group": "I-43m", "property": "band gap", "method": {"name": "HSE06, without phonons or spin–orbit coupling, but for the values that name the coupling", "program": "dft", "known_error": "In our tests on 150 semiconductors to which it gave 1 to 4 eV, HSE06 missed the measured gap by 0.3 eV on average, and was up to about 1 eV too narrow in ionic ones."}, "notes": ["HSE06's band edges were sought on its k-mesh, at points where the ground state's bands lie at or near their edges, and where its own levels pointed to a narrower gap. So a place that symmetry doesn't fix is usually taken from those bands, and is only rough.", "The change that spin–orbit coupling makes to the gap is from HSE06 made self-consistent with it.", "In our tests on 16 gaps under 4 eV, HSE06 with the coupling was 0.2 eV narrower than measured on average, and it can be 1 eV narrower in an ionic crystal.", "Coordinates of k are in the reciprocal axes of the conventional cell."], "structure": {"cell": {"a": 9.892}, "sites": [["Nb", "12e", 0.3429, 0, 0], ["Sb", "8c", 0.1659, 0.1659, 0.1659], ["Te", "8c", 0.3368, 0.3368, 0.3368], ["Te", "12d", 0.25, 0.5, 0]], "relaxed_in": "r²SCAN", "starting_structure": "a calculated one from the Materials Project"}, "values": {"band_gap_eV": 1.25, "gap_type": "indirect", "valence_top_at": "near k = (0.88, 0.11, 0.01)", "conduction_bottom_at": "P", "least_direct_gap_eV": 1.49, "least_direct_gap_at": "near k = (0.8, 0.13, 0.13)", "band_gap_with_spin_orbit_eV": 1.16, "least_direct_gap_with_spin_orbit_eV": 1.39}, "ground_state": {"method": "r²SCAN", "program": "dft", "energy_above_hull_meV_per_atom": 6, "band_gap_eV": 1.05, "band_gap_with_spin_orbit_eV": 0.97, "magnetic_order": "none"}, "run_times": {"this_property": ["HSE06 single point with band energies, 2 runs (20 atoms): 29 s (2×2×2 k-mesh, bands at 3 k-points) and 2.3 min (32 k-points, bands at 4 k-points) on 16 vCPUs.", "HSE06+SOC single point with band energies (20 atoms, 2×2×2 k-mesh, bands at 3 k-points): 4.2 min on 32 vCPUs (AMD EPYC).", "Together these used 3.0 vCPU-hours."]}}